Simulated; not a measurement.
{"formula": "C14H16Ag2F6N6O8S2", "space_group": "C2/m", "property": "surface energy and band edges", "of": {"face": "(0 0 1)", "termination": "O, with 2 H at 0.50 Å beneath it as cut"}, "method": {"name": "r²SCAN+rVV10 on a slab, with HSE06 for the band edges that are marked so", "program": "dft", "known_error": "In our tests on ten faces, ionisation energies were on average 0.4 eV off in HSE06 and 0.8 in r²SCAN, and up to 1.1 and 1.7 too low (MgO), and seven faces' affinities 0.3 and 0.4 eV off on average, and up to 0.9 and 1.2; the surface energy is untested."}, "notes": ["Layers, chains or molecules can stay where the learned potential left them, with forces under the limit, so the outer atoms' moves are unsure.", "The cut parts a slightly buckled plane of atoms, and a face that ends in the whole plane can have very different values.", "The cut breaks 3.0 Ag–O (2.64 Å) bonds per nm², for the two new faces together.", "The slab is bare and stoichiometric. A learned potential (PET-OMat) chose its cut and starting positions, from which r²SCAN+rVV10 relaxed it, with its middle held. A reconstruction may have been missed.", "The remaining notes are on the crystal's structure and ground state.", "r²SCAN+rVV10 puts Cu's and Ag's filled d levels too high, so such a compound's gap is typically 0.6 to 1.1 eV too narrow, and can close."], "structure": {"cell": {"a": 18.407, "b": 7.132, "c": 8.982, "beta": 99.8}, "sites": [["Ag", "4i", 0.173, 0, 0.3019], ["C", "4i", -0.0031, 0, 0.8507], ["C", "4i", 0.0639, 0, 0.9485], ["C", "4i", 0.3668, 0, 0.0829], ["C", "8j", 0.1167, 0.403, 0.3247], ["C", "8j", 0.242, 0.4028, 0.3416], ["O", "4i", 0.0853, 0, 0.5062], ["O", "4i", 0.3207, 0, 0.3401], ["O", "8j", 0.0657, 0.3283, 0.6777], ["N", "4i", 0.067, 0, 0.0978], ["N", "8j", 0.1793, 0.3057, 0.3314], ["H", "4i", -0.0063, 0, 0.729], ["H", "4i", 0.1156, 0, 0.906], ["H", "8j", 0.0655, 0.326, 0.3191], ["H", "8j", 0.0744, 0.1092, 0.5633], ["H", "8j", 0.2073, 0.1764, 0.6505], ["S", "4i", 0.3918, 0, 0.2907], ["F", "4i", 0.4273, 0, 0.019], ["F", "8j", 0.1734, 0.3482, 0.965]], "relaxed_in": "r²SCAN+rVV10", "starting_structure": "a measured one from the Crystallography Open Database", "slab": {"atoms": 162, "thickness_A": 26.6, "surface_cell": {"a": 7.13, "b": 9.87, "gamma": 68.8}}}, "values": {"surface_energy_J_per_m2": 0.21, "ionisation_energy_eV": 5.83, "electron_affinity_eV": 4.12, "ionisation_energy_hse06_eV": 6.58, "electron_affinity_hse06_eV": 3.7, "gap_at_face_eV": 1.72, "tensile_surface_stress_averaged_over_directions_N_per_m": 0.2, "outer_atoms_move_out_from_slab_middle_A": {"O": -0.21}}, "ground_state": {"method": "r²SCAN+rVV10", "program": "dft", "energy_above_hull_meV_per_atom": 299, "magnetic_order": "none"}, "notes_on_the_results": {"notes": ["The remaining notes are on the crystal's structure and ground state.", "Its volume ends 8% smaller than in the measured structure from which it began. The calculation leaves out thermal and zero-point expansion."]}, "run_times": {"this_property": ["The learned potential PET-OMat, first guess at the structure, which DFT may not use (54 atoms): 45 s on 4 vCPUs (AMD EPYC).", "The learned potential PET-OMat, screening and relaxations of candidate slabs, 4 runs: from 6.0 min (at most 128 atoms, 1 face) to 23 min (at most 200 atoms, 7 faces) on 16 vCPUs (AMD EPYC), summing to 51 min.", "r²SCAN+rVV10 relaxation in a fixed cell, 6 runs (cell with vacuum): from 41 s (108 atoms, 6 k-points, 10 steps) to 1.9 min (162 atoms, 9 k-points, 10 steps) on 16 vCPUs, summing to 8.2 min.", "r²SCAN+rVV10 single point, 12 runs: from 8 s (54 atoms, 3×3×3 k-mesh) to 45 s (162 atoms, 9 k-points, cell with vacuum) on 16 vCPUs, summing to 4.6 min.", "r²SCAN+rVV10 single point with band energies, 5 runs: from 8 s (54 atoms, 15 k-points, bands at 1 k-point) to 86 s (162 atoms, 9 k-points, bands at 15 k-points, cell with vacuum) on 16 vCPUs (AMD EPYC), summing to 4.1 min.", "HSE06 single point with band energies (54 atoms, 30 k-points, bands at 2 k-points): 40 s on 32 vCPUs (AMD EPYC).", "HSE06 single point, 3 runs (108 atoms, cell with vacuum): from 67 s to 91 s (both of those: 4 k-points) on 16 vCPUs (AMD EPYC), summing to 3.8 min.", "Together these used 19 vCPU-hours.", "These runs were for 3 cuts of its faces together."]}}